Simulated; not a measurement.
{"formula": "TaGa2", "space_group": "Cmcm", "property": "plasma frequency and Fermi velocity", "method": {"name": "r²SCAN", "program": "The DFT code and BoltzTraP2 26.3.1", "known_error": "In our tests on 28 metals, its plasma frequencies missed the measured ones by 13% in the median and were mostly too high, most of all in the magnets Fe and FeSn, at 1.7 and 2.6 times the measured."}, "notes": ["BoltzTraP2 interpolated the bands from 364 irreducible k-points. The sums over the Fermi surface are at 300 K, without spin–orbit coupling. The plasma frequency is Drude's, unscreened. All electrons are taken to have one mean free path λ, which isn't calculated. Correlations that make electrons heavier are left out."], "structure": {"cell": {"a": 3.802, "b": 13.592, "c": 3.718}, "sites": [["Ta", "4c", 0, 0.0908, 0.25], ["Ga", "4c", 0, 0.4315, 0.25], ["Ga", "4c", 0, 0.7522, 0.25]], "relaxed_in": "r²SCAN", "starting_structure": "a calculated one from the Alexandria database"}, "values": {"plasma_frequency_eV": 4.6, "rms_fermi_velocity_1e5_m_per_s": 6.43, "resistivity_times_mean_free_path_1e-16_ohm_m2": 16.2, "lowest_plasma_frequency_eV": 3.6, "highest_plasma_frequency_eV": 5.49, "resistivity_times_mean_free_path_along_best_axis_1e-16_ohm_m2": 11.2, "resistivity_times_mean_free_path_along_worst_axis_1e-16_ohm_m2": 25.7}, "ground_state": {"method": "r²SCAN", "program": "dft", "energy_above_hull_meV_per_atom": 23, "magnetic_order": "none"}, "notes_on_the_results": {"notes": ["The plasma frequency is 5.49 eV along c, 4.52 along a and 3.60 along b, with a root mean square of 4.60. On their own k-mesh, these sums have 0.31 states per eV and atom at the Fermi level.", "The resistivity times λ is 11.2 × 10⁻¹⁶ Ω m² along c, 17.4 along a and 25.7 along b, with a harmonic mean of 16.2."]}, "run_times": {"this_property": ["r²SCAN single point with band energies, 2 runs (6 atoms, 448 k-points): 15 s (bands at 138 k-points) and 22 s (bands at 320 k-points) on 4 vCPUs (AMD EPYC).", "r²SCAN single point with band energies (6 atoms, 448 k-points, bands at 364 k-points): 14 s on 16 vCPUs (AMD EPYC).", "BoltzTraP2, band interpolation and Boltzmann transport, 2 runs (6 atoms, 3 bands): 8 s (138 irreducible k-points) and 8 s (364 irreducible k-points) on 4 vCPUs (AMD EPYC).", "Together these used 7.3 vCPU-minutes."]}}